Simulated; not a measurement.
{"series": "SiCl2OCH(CH3)2* → CH3CH(CH3)O* + SiCl2*, on the clean faces of conductors", "what_changes": "the face", "about": "These values are gathered from the members' own records, and the series may have further members that aren't given here. A pair of members is compared in the methods that have both. The methods disagree on it if two put it in opposite orders, each by more than any stated margin, and it's otherwise too close to tell if one is within that margin. Signs are counted likewise. A percentage is null where the mean size is within the margin. Agreement between methods doesn't show that they're right.", "quantities": [{"quantity": "the reaction's energy, in eV", "methods_and_checks": ["Plane-wave PAW DFT. rev-vdW-DF2 made the structures and vibrations, from starts that learned potentials proposed, and r²SCAN+rVV10, optB88-vdW and RPBE are single points on those structures. optB88-vdW is close kin to rev-vdW-DF2, so their agreement shows little, and RPBE has no dispersion, so it binds large fragments too weakly. A star marks what is adsorbed. Each fragment is alone in its cell on a clean face, where a film that grows is crowded and rough. Energies are electronic, with no zero-point energy unless they say so. Against 9 binding energies of H, O and small molecules on Ru, Rh and Ir, derived from measurements, the mean absolute error was 0.33 eV (29% of the mean size) in rev-vdW-DF2, 0.49 (43%) in r²SCAN+rVV10, 0.33 (29%) in optB88-vdW and 0.29 (25%) in RPBE. In rev-vdW-DF2, all of them were too strong. RPBE's error is mostly that of NH₃ and two alkanes, which it binds too weakly or not at all. In rev-vdW-DF2, 7 differences between them of over 0.2 eV (0.61 on average) were 25% off, and 100% had the right sign. So rev-vdW-DF2 missed our pass mark (0.2 eV and 25%, with differences under 50% off and 85% right in sign). Trends between faces are barely tested. No measured case had a halogen, a precursor or a large ligand, or was on Mo or a compound."], "members": [{"member": "C49-TiSi₂(021)", "rev-vdW-DF2": -0.39, "r²SCAN+rVV10": -0.45, "optB88-vdW": -0.3, "RPBE": -0.37}, {"member": "C54-TiSi₂(111)", "rev-vdW-DF2": 0.43, "r²SCAN+rVV10": 0.45, "optB88-vdW": 0.49, "RPBE": 0.47}, {"member": "C54-TiSi₂(131)", "rev-vdW-DF2": -0.62, "r²SCAN+rVV10": -0.74, "optB88-vdW": -0.56, "RPBE": -0.79}, {"member": "Ti₅Si₃(0001)", "note": "SiCl2OCH(CH3)2* has no spin in r²SCAN+rVV10, which would make the slab a stronger magnet. Its energy includes rev-vdW-DF2's change with spin less the clean slab's, of -0.01 eV. SiCl2OCH(CH3)2* had the program's warning on its electronic state: unconfirmed state. CH3CH(CH3)O* has no spin in r²SCAN+rVV10, which would make the slab a stronger magnet. Its energy includes rev-vdW-DF2's change with spin less the clean slab's, of -0.03 eV. CH3CH(CH3)O* had the program's warning on its electronic state: unconfirmed state. SiCl2* has no spin in r²SCAN+rVV10, which would make the slab a stronger magnet. Its energy includes rev-vdW-DF2's change with spin less the clean slab's, of -0.01 eV. SiCl2* had the program's warning on its electronic state: unconfirmed state.", "rev-vdW-DF2": -1.2, "r²SCAN+rVV10": -1.14, "optB88-vdW": -1.15, "RPBE": -0.81}], "agreement": {"margin": 0.05, "all methods but RPBE": {"on_each_member's_sign": {"agree": 4, "disagree": 0}, "on_each_pair's_order": {"agree": 6, "disagree": 0}}, "all methods": {"on_each_member's_sign": {"agree": 4, "disagree": 0}, "on_each_pair's_order": {"agree": 5, "disagree": 0, "too_close_to_tell": 1}}, "r²SCAN+rVV10 against rev-vdW-DF2": {"on_each_member's_sign": {"agree": 4, "disagree": 0}, "on_each_pair's_order": {"agree": 6, "disagree": 0}, "mean_difference": -0.025, "mean_absolute_difference_as_percent_of_the_mean_size": 9.8, "mean_absolute_difference_in_changes_between_members_as_percent_of_their_mean_size": 12.1}, "optB88-vdW against rev-vdW-DF2": {"on_each_member's_sign": {"agree": 4, "disagree": 0}, "on_each_pair's_order": {"agree": 6, "disagree": 0}, "mean_difference": 0.065, "mean_absolute_difference_as_percent_of_the_mean_size": 9.8, "mean_absolute_difference_in_changes_between_members_as_percent_of_their_mean_size": 2.3}, "RPBE against rev-vdW-DF2": {"on_each_member's_sign": {"agree": 4, "disagree": 0}, "on_each_pair's_order": {"agree": 5, "disagree": 0, "too_close_to_tell": 1}, "mean_difference": 0.07, "mean_absolute_difference_as_percent_of_the_mean_size": 23.5, "mean_absolute_difference_in_changes_between_members_as_percent_of_their_mean_size": 33.2}}}, {"quantity": "the barrier, as the rise from the reactants to the highest of them, the top and the products, in eV", "methods_and_checks": ["Plane-wave PAW DFT. rev-vdW-DF2 made the structures and vibrations, from starts that learned potentials proposed, and r²SCAN+rVV10, optB88-vdW and RPBE are single points on those structures. optB88-vdW is close kin to rev-vdW-DF2, so their agreement shows little, and RPBE has no dispersion, so it binds large fragments too weakly. A star marks what is adsorbed. Each fragment is alone in its cell on a clean face, where a film that grows is crowded and rough. Energies are electronic, with no zero-point energy unless they say so. Against 15 barriers of small molecules on Ru, Rh, Ir and NiAl, derived from measurements (three are those of functionals that match molecular beams, one of them RPBE), the mean absolute error was 0.41 eV (46% of the mean size) in rev-vdW-DF2, 0.50 (55%) in r²SCAN+rVV10, 0.35 (39%) in optB88-vdW and 0.16 (18%) in RPBE. On average rev-vdW-DF2 put the 7 from the gas 0.56 eV (77%) too low, the 5 splittings on the surface 0.29 eV (31%) too low and the 3 recombinations 0.28 eV (22%) too high. In rev-vdW-DF2, 29 differences between them of over 0.2 eV (0.87 on average) were 58% off, and 86% had the right sign. So rev-vdW-DF2 missed our pass mark (0.2 eV and 25%, with differences under 50% off and 85% right in sign). RPBE met it. Trends between faces are barely tested. No measured case had a halogen, a precursor or a large ligand, or was on Mo or a silicide."], "members": [{"member": "C49-TiSi₂(021)", "rev-vdW-DF2": 0.52, "r²SCAN+rVV10": 0.69, "optB88-vdW": 0.59, "RPBE": 0.42}, {"member": "C54-TiSi₂(111)", "rev-vdW-DF2": 0.68, "r²SCAN+rVV10": 0.71, "optB88-vdW": 0.68, "RPBE": 0.55}, {"member": "C54-TiSi₂(131)", "note": "On a rigid slab the saddle has no imaginary mode, so its lowest one is left out of the rates. ", "rev-vdW-DF2": 0.54, "r²SCAN+rVV10": 0.67, "optB88-vdW": 0.56, "RPBE": 0.48}, {"member": "Ti₅Si₃(0001)", "note": "SiCl2OCH(CH3)2* has no spin in r²SCAN+rVV10, which would make the slab a stronger magnet. Its energy includes rev-vdW-DF2's change with spin less the clean slab's, of -0.01 eV. SiCl2OCH(CH3)2* had the program's warning on its electronic state: unconfirmed state. CH3CH(CH3)O* has no spin in r²SCAN+rVV10, which would make the slab a stronger magnet. Its energy includes rev-vdW-DF2's change with spin less the clean slab's, of -0.03 eV. CH3CH(CH3)O* had the program's warning on its electronic state: unconfirmed state. SiCl2* has no spin in r²SCAN+rVV10, which would make the slab a stronger magnet. Its energy includes rev-vdW-DF2's change with spin less the clean slab's, of -0.01 eV. SiCl2* had the program's warning on its electronic state: unconfirmed state. The top has no spin in r²SCAN+rVV10, which would make the slab a stronger magnet. Its energy includes rev-vdW-DF2's change with spin less the clean slab's, of -0.01 eV. The top had the program's warning on its electronic state: unconfirmed state. ", "rev-vdW-DF2": 0.93, "r²SCAN+rVV10": 1.13, "optB88-vdW": 0.91, "RPBE": 0.78}], "agreement": {"margin": 0.05, "all methods but RPBE": {"on_each_member's_sign": {"agree": 4, "disagree": 0}, "on_each_pair's_order": {"agree": 3, "disagree": 0, "too_close_to_tell": 3}}, "all methods": {"on_each_member's_sign": {"agree": 4, "disagree": 0}, "on_each_pair's_order": {"agree": 3, "disagree": 0, "too_close_to_tell": 3}}, "r²SCAN+rVV10 against rev-vdW-DF2": {"on_each_member's_sign": {"agree": 4, "disagree": 0}, "on_each_pair's_order": {"agree": 3, "disagree": 0, "too_close_to_tell": 3}, "mean_difference": 0.132, "mean_absolute_difference_as_percent_of_the_mean_size": 19.9, "mean_absolute_difference_in_changes_between_members_as_percent_of_their_mean_size": 40.1}, "optB88-vdW against rev-vdW-DF2": {"on_each_member's_sign": {"agree": 4, "disagree": 0}, "on_each_pair's_order": {"agree": 5, "disagree": 0, "too_close_to_tell": 1}, "mean_difference": 0.0175, "mean_absolute_difference_as_percent_of_the_mean_size": 4.1, "mean_absolute_difference_in_changes_between_members_as_percent_of_their_mean_size": 21.2}, "RPBE against rev-vdW-DF2": {"on_each_member's_sign": {"agree": 4, "disagree": 0}, "on_each_pair's_order": {"agree": 5, "disagree": 0, "too_close_to_tell": 1}, "mean_difference": -0.11, "mean_absolute_difference_as_percent_of_the_mean_size": 16.5, "mean_absolute_difference_in_changes_between_members_as_percent_of_their_mean_size": 21.9}}}]}